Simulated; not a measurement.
{"material": "amorphous Ta₀.₉Sr₀.₁O₂.₃₅ on 4H-SiC", "family": "amorphous insulators on GaN and silicon carbide", "design": {"channel": "4H-SiC", "host": "Ta", "guest": "Sr", "share": 0.1, "nitrogen": 0}, "what": "one cell of amorphous Ta₀.₉Sr₀.₁O₂.₃₅", "formula": "Sr3Ta26O68", "method": "Quenched from the melt with the learned potential PET-MAD, which also gave the vibrations, and relaxed with its cell in r²SCAN (our DFT code). The gap with vibrations is from one snapshot, so its difference from the gap at rest is noisy. A gap is at Γ. It passes over one filled level for every 20 anions, and up to as many empty ones that are spread over fewer than ten atoms. The optical permittivity is from r²SCAN in VASP.", "check_against_measurements": {"summary": "Barriers for holes were compared with 18 photoemission values from three groups, mostly of simple oxides on GaN. A change of insulator within one group's values was 0.63 eV off, against 1.03 eV for predicting no change, but among the metal oxides alone it was hardly better than predicting no change. Barriers for electrons failed the same check (1.6 eV off, no better than no change), and oxynitrides, the interface's own dipole and the other properties are unchecked.", "properties": {"barrier for holes": {"bar": "missed, with an error in a change of 0.63 eV, where 0.5 was allowed and predicting no change gives 1.03", "least_change_taken_as_resolved": "0.65 eV"}}, "failed": {"barrier for electrons": "an error in a change of 1.63 eV, against a bar of 0.50 and 1.60 for predicting no change"}}, "known_limit": "Against 12 measured cases on GaN and SiC, ten of this method's conduction edges were within about 0.8 eV, as often high as low. MgO's was about 3 eV too low, and that of an oxide of Al and Ti 1.5 eV too high. So a change in the barrier for electrons between insulators was no better than predicting none.", "caveats": ["By our own rule, a cell is partly crystallised if its cations' strongest Bragg peak is over half a perfect crystal's. Glassy ones have 0.15 to 0.4 of it, and some lie between.", "The hybrid's gaps of these glasses can miss those of real films by about 2 eV either way. Silica's is 9.9 eV against a measured 8.9 (Afanas'ev and Stesmans, 2000), and MgO's barriers on GaN are 2.3 eV for holes and 0.1 for electrons, against a measured 1.2 and 2.8 (Supardan and colleagues, 2019)."], "quench_ps": 13.8, "partly_crystallised": false, "density_g_cm3": 6.6, "optical_permittivity_zz": 3.587, "gap_ev": {"r2scan": 4.033, "hse06": 5.103, "dielectric_dependent_pbe0": 6.137, "dielectric_dependent_pbe0_with_vibrations": 5.928}, "cations": {"Sr": {"anions_around": 6.667, "median_bond_angstrom": 2.578}, "Ta": {"anions_around": 5.5, "median_bond_angstrom": 1.943}}, "largest_force_left_ev_angstrom": 0.034, "structure_from_learned_potential": {"lattice_angstrom": [[11.496, 0.0, 0.0], [0.0, 11.496, 0.0], [0.0, 0.0, 11.496]], "sites_fractional": [["O", 0.1291, 0.6793, 0.6858], ["Ta", 0.7101, 0.0018, 0.441], ["Sr", 0.8505, 0.4337, 0.7068], ["Sr", 0.4867, 0.1529, 0.5647], ["O", 0.3185, 0.75, 0.6104], ["O", 0.6952, 0.2887, 0.7335], ["O", 0.3318, 0.9953, 0.5522], ["Ta", 0.6232, 0.5681, 0.4555], ["O", 0.5092, 0.9058, 0.6511], ["Ta", 0.9501, 0.8627, 0.3989], ["O", 0.0263, 0.1136, 0.9219], ["O", 0.2115, 0.052, 0.3565], ["Ta", 0.5168, 0.9382, 0.825], ["O", 0.5697, 0.7807, 0.844], ["O", 0.0446, 0.6172, 0.2097], ["O", 0.7243, 0.5748, 0.8522], ["O", 0.5632, 0.3992, 0.2134], ["Ta", 0.6276, 0.0809, 0.0753], ["O", 0.1641, 0.2418, 0.0451], ["O", 0.8806, 0.7922, 0.2434], ["O", 0.3154, 0.6269, 0.8483], ["Ta", 0.569, 0.2616, 0.8194], ["O", 0.7243, 0.6345, 0.3481], ["Ta", 0.2562, 0.7586, 0.7856], ["O", 0.5662, 0.9343, 0.4249], ["Ta", 0.9461, 0.3058, 0.265], ["Ta", 0.4027, 0.4037, 0.3044], ["O", 0.7949, 0.0713, 0.0747], ["O", 0.8228, 0.8262, 0.0077], ["O", 0.1151, 0.3572, 0.284], ["O", 0.5346, 0.4155, 0.8892], ["O", 0.2989, 0.4996, 0.6506], ["O", 0.6685, 0.4074, 0.4304], ["O", 0.9802, 0.2687, 0.4316], ["Ta", 0.2385, 0.9189, 0.2636], ["Ta", 0.9808, 0.8318, 0.9367], ["O", 0.6764, 0.1583, 0.4182], ["O", 0.5349, 0.7111, 0.5026], ["O", 0.6914, 0.9724, 0.8194], ["Ta", 0.206, 0.5997, 0.5694], ["O", 0.0154, 0.2971, 0.7218], ["O", 0.7526, 0.7804, 0.6929], ["O", 0.2025, 0.2183, 0.5211], ["Ta", 0.0855, 0.097, 0.0773], ["Ta", 0.2446, 0.3812, 0.0642], ["Ta", 0.8808, 0.6169, 0.2869], ["Ta", 0.8163, 0.9169, 0.1417], ["O", 0.8887, 0.0852, 0.6892], ["O", 0.7821, 0.2837, 0.2368], ["Ta", 0.1271, 0.3462, 0.4484], ["O", 0.9515, 0.7027, 0.4269], ["O", 0.1427, 0.8227, 0.8861], ["O", 0.4727, 0.279, 0.3861], ["O", 0.6578, 0.9254, 0.1605], ["O", 0.1337, 0.499, 0.0293], ["Ta", 0.4404, 0.8413, 0.5182], ["Ta", 0.9683, 0.5215, 0.0271], ["O", 0.143, 0.0713, 0.689], ["O", 0.0878, 0.4848, 0.5336], ["O", 0.2809, 0.4133, 0.4151], ["O", 0.3526, 0.3134, 0.1705], ["O", 0.2204, 0.014, 0.1241], ["O", 0.2587, 0.7675, 0.1709], ["Ta", 0.6358, 0.289, 0.3136], ["O", 0.0017, 0.1527, 0.2021], ["Ta", 0.2007, 0.6381, 0.2442], ["O", 0.9814, 0.671, 0.9485], ["O", 0.0945, 0.8582, 0.3007], ["O", 0.9599, 0.3794, 0.1223], ["O", 0.6881, 0.0339, 0.5995], ["O", 0.5078, 0.1103, 0.7772], ["O", 0.8396, 0.9833, 0.3206], ["O", 0.0586, 0.9464, 0.4996], ["O", 0.517, 0.9975, 0.9829], ["O", 0.8369, 0.5752, 0.1288], ["O", 0.3573, 0.8834, 0.8187], ["Ta", 0.1861, 0.0522, 0.5244], ["Ta", 0.6481, 0.6641, 0.7517], ["Sr", 0.692, 0.4323, 0.0338], ["O", 0.5039, 0.5797, 0.7266], ["O", 0.3531, 0.8617, 0.3681], ["O", 0.9055, 0.4656, 0.3345], ["O", 0.478, 0.5345, 0.378], ["O", 0.6952, 0.5696, 0.6045], ["O", 0.3166, 0.3984, 0.9234], ["O", 0.6296, 0.2159, 0.9712], ["Ta", 0.4037, 0.4698, 0.7895], ["Ta", 0.0179, 0.1462, 0.76], ["O", 0.4422, 0.3255, 0.7127], ["Ta", 0.7927, 0.9402, 0.7008], ["O", 0.2196, 0.6503, 0.4051], ["O", 0.0006, 0.9408, 0.0694], ["O", 0.8329, 0.8986, 0.5184], ["O", 0.2959, 0.5166, 0.1909], ["O", 0.5778, 0.1567, 0.205], ["O", 0.8981, 0.4412, 0.9137], ["O", 0.9298, 0.8924, 0.7979]]}, "structure_after_r2scan": {"lattice_angstrom": [[11.95, 0.126, -0.056], [0.126, 11.419, -0.142], [-0.056, -0.142, 11.168]], "sites_fractional": [["O", 0.1383, 0.6906, 0.6739], ["Ta", 0.7001, 0.9994, 0.4473], ["Sr", 0.8336, 0.4362, 0.7068], ["Sr", 0.4508, 0.1599, 0.5614], ["O", 0.3246, 0.7489, 0.6034], ["O", 0.6851, 0.2997, 0.7424], ["O", 0.31, 0.9844, 0.5518], ["Ta", 0.6247, 0.5742, 0.4512], ["O", 0.4935, 0.9147, 0.6489], ["Ta", 0.9415, 0.8734, 0.4011], ["O", 0.0176, 0.1208, 0.9226], ["O", 0.2048, 0.0462, 0.3478], ["Ta", 0.5061, 0.947, 0.8274], ["O", 0.5605, 0.7899, 0.8495], ["O", 0.0336, 0.6146, 0.2196], ["O", 0.713, 0.5785, 0.8606], ["O", 0.5825, 0.3855, 0.2084], ["Ta", 0.6342, 0.0766, 0.0668], ["O", 0.1713, 0.2327, 0.0486], ["O", 0.8796, 0.7902, 0.245], ["O", 0.3121, 0.6359, 0.8521], ["Ta", 0.562, 0.2685, 0.823], ["O", 0.7292, 0.6368, 0.3505], ["Ta", 0.257, 0.7673, 0.7823], ["O", 0.5556, 0.9426, 0.4222], ["Ta", 0.9608, 0.309, 0.2742], ["Ta", 0.4278, 0.3953, 0.2885], ["O", 0.7956, 0.0638, 0.0664], ["O", 0.8331, 0.8118, 0.0001], ["O", 0.1279, 0.3729, 0.2768], ["O", 0.5206, 0.4202, 0.9014], ["O", 0.3072, 0.5055, 0.6443], ["O", 0.6774, 0.4118, 0.4342], ["O", 0.0252, 0.2561, 0.4287], ["Ta", 0.2236, 0.9034, 0.2565], ["Ta", 0.9857, 0.8264, 0.9322], ["O", 0.6871, 0.1606, 0.4379], ["O", 0.5335, 0.716, 0.4974], ["O", 0.6812, 0.9792, 0.8392], ["Ta", 0.2183, 0.6072, 0.5582], ["O", 0.9921, 0.302, 0.7232], ["O", 0.7378, 0.7841, 0.7011], ["O", 0.2337, 0.2167, 0.5227], ["Ta", 0.0857, 0.0937, 0.0745], ["Ta", 0.2521, 0.3711, 0.0668], ["Ta", 0.8868, 0.6189, 0.3019], ["Ta", 0.8165, 0.9101, 0.1339], ["O", 0.8685, 0.0882, 0.6999], ["O", 0.8042, 0.2761, 0.2594], ["Ta", 0.1609, 0.348, 0.4417], ["O", 0.9479, 0.711, 0.4383], ["O", 0.1401, 0.8327, 0.8766], ["O", 0.4943, 0.2745, 0.3815], ["O", 0.6635, 0.9139, 0.1412], ["O", 0.1422, 0.5032, 0.0661], ["Ta", 0.436, 0.8459, 0.5082], ["Ta", 0.9692, 0.5221, 0.0398], ["O", 0.1254, 0.0847, 0.6833], ["O", 0.1117, 0.4822, 0.5283], ["O", 0.3085, 0.3963, 0.404], ["O", 0.372, 0.2991, 0.1525], ["O", 0.211, 0.9954, 0.1136], ["O", 0.237, 0.7479, 0.1594], ["Ta", 0.6562, 0.2832, 0.3222], ["O", 0.0087, 0.1511, 0.2042], ["Ta", 0.1929, 0.6093, 0.2183], ["O", 0.0042, 0.6656, 0.9574], ["O", 0.0842, 0.8578, 0.302], ["O", 0.9676, 0.3723, 0.1222], ["O", 0.6727, 0.0227, 0.6103], ["O", 0.5005, 0.1176, 0.7769], ["O", 0.8274, 0.9824, 0.3212], ["O", 0.042, 0.9686, 0.4932], ["O", 0.5054, 0.0076, 0.989], ["O", 0.8402, 0.5717, 0.1338], ["O", 0.3536, 0.8917, 0.8228], ["Ta", 0.1778, 0.0595, 0.5179], ["Ta", 0.6379, 0.6684, 0.7584], ["Sr", 0.6954, 0.4438, 0.0309], ["O", 0.4999, 0.5843, 0.7348], ["O", 0.3457, 0.8546, 0.3574], ["O", 0.9134, 0.4641, 0.3497], ["O", 0.4906, 0.532, 0.3661], ["O", 0.686, 0.5749, 0.6087], ["O", 0.3029, 0.3999, 0.916], ["O", 0.6276, 0.2195, 0.9746], ["Ta", 0.3987, 0.4779, 0.7928], ["Ta", 0.9998, 0.1505, 0.7577], ["O", 0.441, 0.3329, 0.7113], ["Ta", 0.7798, 0.9427, 0.7161], ["O", 0.219, 0.6347, 0.385], ["O", 0.9967, 0.9388, 0.0653], ["O", 0.825, 0.9023, 0.5243], ["O", 0.3179, 0.5028, 0.1852], ["O", 0.6064, 0.1459, 0.2115], ["O", 0.8963, 0.4526, 0.9174], ["O", 0.9239, 0.8872, 0.7937]]}, "run_times": ["r²SCAN and HSE06 on the channel's crystal in our DFT code (8 atoms): 8 s on 16 vCPUs (Intel Xeon).", "melt, quench and vibrations of the glass with PET-MAD, 6 runs (97 atoms): 2,061 to 2,220 s each on 4 vCPUs (AMD EPYC).", "r²SCAN relaxation of the glass in our DFT code, 6 runs (97 atoms): 237 to 556 s each on 16 vCPUs (AMD EPYC, Intel Xeon).", "levels of the glass in our DFT code, once with HSE06 and twice with dielectric-dependent PBE0, 6 runs (97 atoms): 220 to 418 s each on 16 vCPUs (AMD EPYC, Intel Xeon).", "melt and quench of the insulator on the channel with PET-MAD, 10 runs (277 atoms): 1,238 to 3,341 s each on 16 vCPUs (AMD EPYC).", "r²SCAN relaxation of the stack in our DFT code, 10 runs (373 atoms): 263 to 533 s each on 16 vCPUs (AMD EPYC, Intel Xeon)."]}